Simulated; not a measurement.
{"material": "amorphous SiO₂/largely crystalline HfO₂ with an oxide layer of 50% Dy and 50% W", "family": "dipole layers between amorphous silica and largely crystalline hafnia", "design": {"dopant": "Dy", "codopant": "W", "share": 50}, "added_cations_1e14_per_cm2": {"Dy": 3.63, "W": 3.63}, "method": "Learned potentials made this structure. NEP89 quenched the two films, and PET-MAD relaxed them, and then, with every mass set to 25 u, melted the middle of the stack at 5000 K, held it at 3200 K for 4.5 ps, cooled it to 1400 K in 9 ps and then to 100 K, and relaxed it. r²SCAN in our DFT code at 500 eV (PAW, Γ point, dipole correction) then relaxed it for up to 12 steps, towards 0.12 eV/Å. Atoms tagged 0 stayed where the potentials put them, and those tagged 2 moved as one body. The undoped stacks' and crystalline oxides' values were calculated beforehand in our DFT code, with the same PAW files. A threshold shift is the vacuum step of a blank, which is the same stack with a layer of HfO₂, less this stack's. The learned potential is poor for open 4f shells, so it melted Y in place of Dy, and only the DFT relaxation tells the two apart. There Dy is trivalent, with its 4f electrons held in the core, so their levels are left out of the gap.", "check_against_measurements": "This method missed its check: for six elements, differences between mean shifts were 0.32 V off, where 0.25 was allowed and predicting no change gives 0.44. That supports a large change's direction, and not its size. The other quantities are unchecked. Measured with Dy alone, in other stacks: about −0.25 V from a 1 nm cap, of which an unknown share reached the interface (Van Elshocht et al., Journal of Vacuum Science and Technology B 27, 209, 2009). No measured shift was compared for W.", "limits": "There is no silicon channel, gate metal or fixed charge, and the layer was put at the interface by hand. The potentials have no explicit long-range electrostatics. PET-MAD's energies favour large dipoles more than r²SCAN's do, so it probably exaggerates differences between layers. The slab's free faces can set its gap. The melt's height is fixed by an assumed volume for each oxide, which the added thickness mostly repeats.", "note": "This is one small glass. Its step scatters from glass to glass by 0.6 to 1.2 V, depending on the layer, so only the mean of many is a prediction. A state's shares are as our DFT code divides it among the atoms, and another division would give other shares.", "caution": "Some of these results are doubtful; see the notes after them.", "zero_of_the_shifts": "The blank only adds HfO₂ to HfO₂, which should shift nothing, yet its vacuum step lies 0.26 ± 0.05 V from that of the stack with no layer, for an unknown cause. So the zero of these shifts is unsure by about that much, and those from the blank were mostly more negative than the measured ones.", "threshold_shift_of_all_cells_V": {"mean": -0.297, "standard_error": 0.073, "cells": 128, "mean_from_the_stack_with_no_layer": -0.032}, "r2SCAN": {"vacuum_step_hafnia_less_silica_eV": -1.317, "slab_gap_eV": 3.407, "highest_filled_state_shares": {"O": 0.95, "Si": 0.0, "Hf": 0.04, "W": 0.0, "Dy": 0.0}, "lowest_empty_state_shares": {"O": 0.41, "Si": 0.0, "Hf": 0.04, "W": 0.53, "Dy": 0.02}, "threshold_shift_V": 0.342, "largest_force_left_eV_per_angstrom": 0.096, "dopants": {"Dy": {"effective_coordination_number": 5.38, "oxygen_bond_angstrom": 2.251, "share_of_its_oxygens_on_Si": 0.15, "share_of_its_oxygens_on_Hf": 0.5}, "W": {"effective_coordination_number": 4.02, "oxygen_bond_angstrom": 1.798, "share_of_its_oxygens_on_Si": 0.18, "share_of_its_oxygens_on_Hf": 0.24}}, "Si_O_Si_bridges": 45, "oxygens_on_one_Si": 6, "O_O_bonds": 0}, "structure_from_the_learned_potentials": {"cell_angstrom": [10.5, 10.5, 30.0], "elements": "O O O O O O Si O Si Si Si O O O O O Si Si Si O O O O O O Si Si Si O O O Si O O O O Si O O O O Si O O O O Si Si O O Si Si O O Si O O O O O Si Si Si Si O O O Si O O O Si O O Hf O O Hf O Hf O O O Hf O Hf O O O O Hf O Hf Hf Hf Hf O O O O O O Hf O O O Hf O Hf O O O O Hf O O Hf Hf O O O Hf O O Hf O Hf O O O Hf Hf O O O Hf Hf O O O O Hf O O O O O O W O O W O O Dy O W O O O O O O Dy O Dy O W O Dy", "tags": "10111001101101000101001001100010000101111001000010001111001111100101010121112212222122111221211121121122211112112222121221122112211122122111222111111111111111111111111111", "positions_angstrom": [[8.026, 2.729, 9.637], [5.072, 6.774, 6.44], [5.916, 5.55, 9.516], [7.919, 4.417, 11.632], [1.061, 8.214, 11.944], [7.881, 7.636, 6.102], [1.552, 8.604, 6.445], [5.818, 7.717, 10.963], [4.313, 5.253, 9.644], [4.148, 9.952, 6.277], [8.145, 0.226, 11.719], [3.988, 2.942, 12.53], [2.979, 3.093, 6.347], [0.796, 8.908, 14.751], [3.766, 5.393, 8.169], [9.77, 1.144, 8.534], [4.413, 2.364, 6.578], [4.595, 6.968, 11.786], [8.202, 1.289, 8.938], [3.945, 3.776, 10.127], [1.189, 4.68, 7.929], [5.832, 3.13, 6.27], [8.877, 3.62, 15.52], [2.469, 7.542, 7.309], [9.342, 5.638, 5.381], [0.867, 6.654, 11.552], [4.73, 4.183, 13.325], [9.357, 4.074, 5.828], [6.7, 7.83, 8.294], [0.802, 9.751, 7.308], [1.059, 6.522, 9.941], [0.252, 5.694, 8.79], [4.373, 0.968, 5.73], [9.897, 6.681, 7.789], [2.63, 5.498, 5.846], [8.099, 6.764, 10.238], [3.447, 0.871, 8.731], [8.356, 1.814, 12.063], [0.64, 9.833, 9.871], [6.01, 2.492, 11.161], [9.88, 6.137, 11.964], [7.42, 2.819, 6.55], [1.883, 1.278, 8.548], [3.826, 1.106, 10.352], [0.444, 3.66, 5.74], [4.423, 2.023, 8.167], [1.805, 4.212, 6.472], [0.62, 0.262, 8.548], [7.024, 10.204, 12.784], [3.784, 10.035, 7.87], [9.432, 7.019, 6.249], [6.34, 7.835, 6.716], [3.952, 7.826, 16.905], [9.726, 4.81, 9.69], [6.606, 7.019, 9.713], [0.764, 4.317, 14.56], [8.34, 2.939, 5.142], [7.462, 1.465, 7.483], [3.659, 6.429, 10.551], [3.901, 7.933, 12.831], [4.405, 2.503, 11.009], [8.866, 5.5, 10.873], [1.945, 5.239, 14.035], [3.541, 6.37, 6.895], [8.438, 3.956, 7.226], [7.765, 0.18, 10.08], [2.795, 9.296, 5.572], [7.558, 2.905, 11.162], [5.598, 9.187, 6.152], [9.504, 9.887, 11.925], [0.24, 7.899, 5.706], [0.561, 9.732, 11.479], [7.809, 3.114, 22.84], [3.657, 3.121, 19.087], [2.687, 6.518, 20.763], [3.972, 4.996, 17.028], [7.808, 10.115, 22.84], [3.97, 1.36, 23.337], [8.632, 9.881, 15.029], [1.305, 6.609, 24.432], [7.852, 1.362, 24.797], [10.337, 6.611, 23.038], [10.336, 3.111, 23.04], [7.578, 3.119, 20.737], [2.6, 4.86, 24.808], [1.305, 3.109, 24.433], [9.26, 6.606, 19.276], [9.923, 8.436, 17.234], [9.022, 8.445, 21.094], [7.852, 4.862, 24.795], [6.559, 3.109, 24.427], [3.683, 8.372, 21.157], [9.222, 4.86, 23.325], [2.399, 3.111, 20.804], [4.983, 1.351, 19.619], [10.099, 8.558, 19.279], [0.159, 1.36, 24.853], [3.669, 4.74, 21.309], [6.768, 4.612, 17.078], [5.413, 1.359, 24.858], [6.199, 10.33, 19.099], [2.227, 6.575, 15.035], [1.305, 10.109, 24.433], [0.158, 4.861, 24.854], [2.559, 6.613, 22.851], [4.58, 0.083, 14.193], [10.213, 4.822, 19.431], [8.967, 4.813, 21.182], [2.293, 3.886, 17.713], [10.335, 10.109, 23.041], [3.637, 10.298, 19.208], [3.719, 1.452, 21.212], [5.083, 10.11, 23.045], [6.559, 6.609, 24.426], [2.6, 1.363, 24.809], [5.412, 8.359, 24.858], [7.522, 10.137, 20.703], [9.222, 1.36, 23.325], [1.207, 1.341, 20.949], [2.557, 3.114, 22.85], [7.81, 6.614, 22.84], [7.648, 6.675, 20.622], [9.917, 1.841, 17.098], [2.6, 8.362, 24.807], [3.972, 8.359, 23.335], [3.955, 6.311, 19.252], [5.569, 4.979, 18.73], [5.412, 4.86, 24.858], [7.851, 8.361, 24.794], [8.993, 1.438, 21.127], [2.299, 10.026, 20.629], [10.265, 1.35, 19.468], [0.158, 8.358, 24.855], [5.083, 3.11, 23.045], [1.309, 8.037, 20.277], [6.559, 10.108, 24.427], [9.223, 8.36, 23.324], [1.039, 3.013, 19.114], [6.507, 8.363, 20.841], [6.498, 4.871, 20.566], [5.084, 6.609, 23.043], [3.97, 4.859, 23.336], [2.557, 10.116, 22.85], [6.417, 1.413, 21.076], [1.81, 2.696, 16.282], [8.882, 10.253, 19.188], [6.273, 2.848, 18.94], [8.924, 7.016, 14.93], [9.69, 8.554, 15.449], [0.923, 5.261, 17.837], [3.462, 4.64, 14.326], [3.901, 6.42, 15.879], [5.074, 5.524, 12.434], [6.257, 8.901, 15.463], [2.677, 9.488, 13.61], [6.525, 6.726, 18.842], [6.316, 10.357, 14.572], [5.438, 6.462, 15.062], [1.824, 5.751, 12.518], [1.61, 0.148, 12.239], [6.051, 3.861, 14.143], [0.05, 1.524, 14.373], [6.673, 1.188, 15.736], [5.0, 8.4, 19.171], [0.885, 10.192, 19.107], [7.398, 5.262, 15.097], [1.246, 4.997, 20.684], [0.041, 2.725, 15.557], [8.916, 3.175, 19.132], [7.688, 2.57, 17.153]]}, "structure_after_r2SCAN": {"cell_angstrom": [10.5, 10.5, 30.0], "elements": "O O O O O O Si O Si Si Si O O O O O Si Si Si O O O O O O Si Si Si O O O Si O O O O Si O O O O Si O O O O Si Si O O Si Si O O Si O O O O O Si Si Si Si O O O Si O O O Si O O Hf O O Hf O Hf O O O Hf O Hf O O O O Hf O Hf Hf Hf Hf O O O O O O Hf O O O Hf O Hf O O O O Hf O O Hf Hf O O O Hf O O Hf O Hf O O O Hf Hf O O O Hf Hf O O O O Hf O O O O O O W O O W O O Dy O W O O O O O O Dy O Dy O W O Dy", "tags": "10111001101101000101001001100010000101111001000010001111001111100101010121112212222122111221211121121122211112112222121221122112211122122111222111111111111111111111111111", "positions_angstrom": [[8.031, 2.728, 9.638], [5.072, 6.774, 6.44], [5.927, 5.54, 9.508], [7.924, 4.42, 11.628], [1.065, 8.213, 11.921], [7.881, 7.636, 6.102], [1.552, 8.604, 6.445], [5.834, 7.708, 10.957], [4.322, 5.249, 9.638], [4.148, 9.952, 6.277], [8.161, 0.229, 11.718], [3.98, 2.925, 12.513], [2.979, 3.093, 6.347], [0.778, 8.902, 14.646], [3.766, 5.393, 8.169], [9.77, 1.144, 8.534], [4.413, 2.364, 6.578], [4.609, 6.953, 11.769], [8.202, 1.289, 8.938], [3.942, 3.775, 10.118], [1.189, 4.68, 7.929], [5.832, 3.13, 6.27], [8.915, 3.609, 15.412], [2.469, 7.542, 7.309], [9.342, 5.638, 5.381], [0.876, 6.659, 11.528], [4.74, 4.163, 13.29], [9.357, 4.074, 5.828], [6.7, 7.83, 8.294], [0.802, 9.751, 7.308], [1.065, 6.53, 9.92], [0.252, 5.694, 8.79], [4.373, 0.968, 5.73], [9.897, 6.681, 7.789], [2.63, 5.498, 5.846], [8.111, 6.76, 10.23], [3.447, 0.871, 8.731], [8.341, 1.819, 12.067], [0.648, 9.831, 9.864], [6.006, 2.496, 11.14], [9.894, 6.135, 11.951], [7.42, 2.819, 6.55], [1.883, 1.278, 8.548], [3.834, 1.097, 10.343], [0.444, 3.66, 5.74], [4.423, 2.023, 8.167], [1.805, 4.212, 6.472], [0.62, 0.262, 8.548], [7.042, 10.177, 12.766], [3.784, 10.035, 7.87], [9.432, 7.019, 6.249], [6.34, 7.835, 6.716], [3.995, 7.808, 16.85], [9.735, 4.803, 9.689], [6.616, 7.009, 9.707], [0.801, 4.303, 14.472], [8.34, 2.939, 5.142], [7.462, 1.465, 7.483], [3.672, 6.438, 10.529], [3.92, 7.903, 12.83], [4.4, 2.498, 10.995], [8.876, 5.497, 10.867], [1.973, 5.251, 13.981], [3.541, 6.37, 6.895], [8.438, 3.956, 7.226], [7.779, 0.179, 10.083], [2.795, 9.296, 5.572], [7.552, 2.908, 11.16], [5.598, 9.187, 6.152], [9.538, 9.921, 11.928], [0.24, 7.899, 5.706], [0.587, 9.738, 11.472], [7.918, 3.079, 22.698], [3.743, 3.052, 18.93], [2.803, 6.494, 20.628], [4.007, 4.984, 16.944], [7.918, 10.08, 22.699], [4.079, 1.325, 23.196], [8.616, 9.884, 14.985], [1.414, 6.574, 24.291], [7.962, 1.327, 24.656], [10.446, 6.576, 22.897], [10.445, 3.076, 22.899], [7.682, 3.088, 20.608], [2.709, 4.825, 24.667], [1.414, 3.074, 24.291], [9.388, 6.564, 19.136], [9.963, 8.41, 17.126], [9.138, 8.406, 20.962], [7.961, 4.827, 24.654], [6.669, 3.074, 24.286], [3.802, 8.349, 21.011], [9.332, 4.825, 23.183], [2.508, 3.08, 20.655], [5.091, 1.319, 19.488], [10.209, 8.523, 19.162], [0.268, 1.325, 24.712], [3.776, 4.696, 21.158], [6.822, 4.581, 16.96], [5.522, 1.324, 24.717], [6.315, 10.307, 18.967], [2.244, 6.581, 14.975], [1.415, 10.074, 24.292], [0.267, 4.826, 24.713], [2.668, 6.578, 22.71], [4.605, 0.042, 14.168], [10.31, 4.77, 19.253], [9.092, 4.764, 21.034], [2.364, 3.762, 17.535], [10.444, 10.074, 22.9], [3.741, 10.271, 19.066], [3.824, 1.413, 21.072], [5.192, 10.075, 22.904], [6.668, 6.574, 24.285], [2.709, 1.328, 24.668], [5.521, 8.324, 24.716], [7.626, 10.106, 20.57], [9.332, 1.325, 23.184], [1.31, 1.3, 20.822], [2.667, 3.079, 22.708], [7.919, 6.578, 22.698], [7.768, 6.637, 20.477], [9.962, 1.797, 16.943], [2.709, 8.327, 24.665], [4.081, 8.324, 23.194], [4.087, 6.306, 19.138], [5.655, 4.958, 18.626], [5.521, 4.824, 24.716], [7.961, 8.326, 24.653], [9.094, 1.41, 20.997], [2.416, 9.995, 20.484], [10.369, 1.301, 19.353], [0.267, 8.323, 24.713], [5.192, 3.074, 22.904], [1.431, 7.997, 20.129], [6.669, 10.073, 24.286], [9.332, 8.324, 23.183], [1.136, 2.952, 18.983], [6.626, 8.326, 20.697], [6.614, 4.85, 20.449], [5.193, 6.574, 22.902], [4.079, 4.824, 23.195], [2.667, 10.081, 22.709], [6.516, 1.38, 20.953], [1.859, 2.579, 16.111], [8.992, 10.214, 19.069], [6.363, 2.837, 18.835], [8.92, 7.016, 14.822], [9.684, 8.547, 15.356], [0.955, 5.1, 17.589], [3.483, 4.643, 14.288], [3.93, 6.416, 15.811], [5.082, 5.498, 12.391], [6.272, 8.877, 15.472], [2.702, 9.466, 13.601], [6.648, 6.686, 18.71], [6.34, 10.322, 14.559], [5.47, 6.435, 15.003], [1.854, 5.752, 12.462], [1.671, 0.13, 12.211], [6.07, 3.82, 14.077], [0.012, 1.519, 14.205], [6.672, 1.163, 15.71], [5.119, 8.376, 19.037], [0.989, 10.155, 18.977], [7.431, 5.238, 14.991], [1.375, 4.976, 20.463], [0.071, 2.694, 15.416], [9.008, 3.129, 18.99], [7.758, 2.549, 17.049]]}, "notes_on_the_results": {"known_limit": "Where our DFT code holds a lanthanide's 4f shell in the core, it uses pslibrary's PAW files with an added f projector. That projector was set by agreement with VASP, so a repeat in VASP isn't wholly independent. "}, "run_times": ["melt and quench of 2 cells with the learned potential PET-MAD, 64 runs (170 atoms): 2,054 to 5,430 s each on 4 vCPUs (AMD EPYC, Intel Xeon).", "r²SCAN relaxation in our DFT code, 128 runs (170 atoms): 115 to 960 s each on 16 vCPUs (AMD EPYC, Intel Xeon).", "HSE06 single point in our DFT code, 4 runs (170 atoms): 704 to 1,156 s each on 16 vCPUs (AMD EPYC, Intel Xeon)."]}